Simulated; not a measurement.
{"formula": "Ba2MgMoO6", "space_group": "Fm-3m", "property": "pair of antisites", "of": {"defect": "Mg and Mo on each other's sites", "charge": 0}, "method": {"name": "r²SCAN supercell, relaxed in a fixed cell", "program": "dft", "known_error": "It wasn't checked against measurement; in our tests larger cells changed it by up to 0.52 eV, and may change it by more where the two atoms aren't neighbours or leave their sites."}, "notes": ["Two nearby atoms of unlike elements, from among Ba, Mg and Mo, were exchanged in a supercell of 80 atoms that repeats every 11.5 Å, and all atoms were relaxed in the fixed cell.", "Only the neutral defect was calculated, though in a crystal with a gap a charged one may cost less.", "The remaining notes are on the crystal's structure and ground state.", "The gap in r²SCAN is typically 20 to 30% too narrow, by our tests."], "structure": {"cell": {"a": 8.098}, "sites": [["Ba", "8c", 0.25, 0.25, 0.25], ["Mg", "4a", 0, 0, 0], ["Mo", "4b", 0.5, 0.5, 0.5], ["O", "24e", 0.2618, 0, 0]], "relaxed_in": "r²SCAN", "starting_structure": "a calculated one from the Materials Cloud three-dimensional crystals database, as copied in the data set Massive Atomic Diversity"}, "values": {"energy_to_exchange_two_nearby_atoms_eV": 3.42}, "ground_state": {"method": "r²SCAN", "program": "dft", "energy_above_hull_meV_per_atom": 0, "magnetic_order": "none"}, "notes_on_the_results": {"notes": ["The cheapest pair is Mg–Mo (4.05 Å), whose exchange takes 3.42 eV.", "The mean distance to the atoms that were nearest to each site goes from 2.12 to 1.93 Å with Mo on Mg's site (6 O, which end at 1.81 to 2.10 Å) and from 1.93 to 2.10 Å with Mg on Mo's site (6 O, which end at 2.04 to 2.27 Å).", "The crystal's gap in r²SCAN is 2.50 eV, and the swap leaves 20.0 electrons in it, about 0.7 eV above the valence band (from 0.3 to 1.1 eV in this cell). Further filled levels lie up to about 0.2 eV above the valence band.", "A learned potential (PET-OMat) gave DFT its first guess, and found no other low minimum by pushing the atoms around this pair, leaving aside any in which it goes back. Further pairs were relaxed only with that potential, which puts Ba–Mg (3.51 Å) and Ba–Mo (3.51 Å) higher, though it can misrank them."]}, "run_times": {"this_property": ["The learned potential PET-OMat, relaxations of a supercell with an antisite pair (80 atoms, 3 defect positions): 59 s on 16 vCPUs (AMD EPYC).", "r²SCAN relaxation in a fixed cell, 2 runs (80 atoms, 2×2×2 k-mesh): 20 s (6 steps) and 21 s (8 steps) on 16 vCPUs (AMD EPYC).", "r²SCAN single point, 3 runs (80 atoms): from 19 s (16 k-points) to 25 s (2×2×2 k-mesh, spin-polarised) on 16 vCPUs (AMD EPYC), summing to 66 s.", "r²SCAN single point, 2 runs (10 atoms): 5 s (4×4×4 k-mesh) and 6 s (128 k-points) on 4 vCPUs (AMD EPYC).", "Together these used 45 vCPU-minutes.", "Its runs, timed or not, include those on the perfect crystal."]}}